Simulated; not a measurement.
{"formula": "CaMoO4", "space_group": "I4_1/a", "property": "point defect", "of": {"defect": "Nb on Mo's site"}, "method": {"name": "DD-RSH-CAM supercell at one k-point, with the atoms relaxed from where r²SCAN left them after a search in PBEsol, and corrected for its size, with r²SCAN's changes of energy in a larger supercell of 144 atoms", "program": "VASP 6.6.1, with our DFT code for the band gap and the permittivities, and pydefect 0.10.1 for the correction", "known_error": "Four deep acceptors' levels were 0.4 to 1.2 eV deeper than measured; those tests had no larger supercell and no relaxation in the hybrid."}, "notes": ["Charges from +3 to −1 were calculated, in a supercell of 60 atoms whose images lie 10.0 Å apart. There, at one mean-value k-point, away from Γ, VASP relaxed 21 defect structures with PBEsol, and then, with r²SCAN, the best at each charge that the defect held. A relaxation stops, often at its first step in the second functional, once it is predicted to gain under 4 meV more in the first or 8 meV in the second, and that gain is counted. One that runs out of steps may have up to 50 meV left. The size correction (after Kumagai and Oba) uses a static permittivity of 9.5 to 11.6 by axis.", "Where Nb has a partly filled d or f shell, its levels are less sure, since its starting structures and spins come from semilocal functionals, and a hybrid too can misplace such a shell.", "This Nb has no valence electron left to give once the defect's charge is −1, so at +1 and +3 the further holes are on the host's atoms. Only the nearest neighbours are listed, so longer bonds may be left out.", "The remaining notes are on the crystal's structure and ground state.", "In a wide-gap oxide of Ti, V, Nb, Ta, Mo or W, the gap in r²SCAN is typically 0 to 15% below the measured edge of absorption, by our tests."], "caution": "The crystal's structure or ground state is in some doubt; see the notes after the results.", "values": {"host_band_gap_eV": 6.81, "stable_charges": [1, -1], "further_charges_may_be_stable": true, "transition_levels": [{"charges": "+1/-1", "above_valence_band_eV": 2.54, "below_conduction_band_eV": 4.27}]}, "structure": {"origin_choice": 2, "cell": {"a": 5.226, "c": 11.382}, "sites": [["Ca", "4a", 0, 0.25, 0.125], ["Mo", "4b", 0, 0.25, 0.625], ["O", "16f", 0.1505, 0.0075, 0.7098]], "relaxed_in": "r²SCAN", "starting_structure": "a measured one from the Crystallography Open Database"}, "ground_state": {"method": "r²SCAN", "program": "our DFT code", "energy_above_hull_meV_per_atom": 0, "magnetic_order": "none"}, "notes_on_the_results": {"notes": ["VASP then relaxed the perfect cell and six of the defect's structures in DD-RSH-CAM, on the same lattice. The perfect cell's atoms moved by up to 0.03 Å, which gained 0.96 eV, and the defect's structures were given the same moves beforehand. The valence-band top is the perfect cell's highest level, moved by r²SCAN's step from its k-point to the true top. The gap of 6.81 eV is DD-RSH-CAM's by our DFT code on r²SCAN's structure, plus the 0.38 eV by which relaxing widened it at the cell's k-point. DD-RSH-CAM's share of exact exchange falls from 100% at short range to 27% at long range, which is the inverse of the crystal's electronic permittivity, and is half way between at 0.3 Å. Where a band edge is made of d levels whose shell isn't full, DD-RSH-CAM's gap can be far too wide: by 1 to 3 eV in the monoxides from MnO to NiO (Liu et al., 2020, J. Phys.: Condens. Matter 32, 015502). In our tests it is 0.7 eV too wide in TiO₂, whose shell is empty, and in LiCoO₂, whose cobalt has no moment, it is 6.5 eV where HSE06 gives 4.2.", "A charge of +3 or +2 isn't counted, since in r²SCAN the last carrier at +2 lies on the host, and is repelled by the defect.", "With r²SCAN, VASP also relaxed the states that are stable or nearly so in a larger supercell, of 144 atoms whose images lie 12.5 Å apart, and corrected them likewise. That changed their energies by −0.02 eV at +2, −0.08 eV at +1, +0.06 eV at 0 and +0.04 eV at −1. DD-RSH-CAM wasn't run in that cell, and its energies at those charges are given the same changes.", "As the Fermi level rises through the gap, the defect's charge seems to go from +3 to +2, then +1, then −1. (+3/+2) isn't settled, and came out 1.17 eV above the valence-band top and 5.64 eV below the conduction-band bottom. (+2/+1) isn't settled, and came out 1.61 eV above the valence-band top and 5.20 eV below the conduction-band bottom. (+1/−1) lies 2.54 eV above the valence-band top and 4.27 eV below the conduction-band bottom. It takes more than one electron at once, but there the charge 0 lies 0.07 eV higher, so near that a negative U isn't shown.", "Counting from the valence-band top, the study from r²SCAN's energies, in HSE06's gap of 4.9 eV, has (+2/+1) at 0.47 eV; (+1/0) unsettled at 1.05 eV; (0/−1) at 1.45 eV. That puts (+2/+1) 4.41 eV and (0/−1) 3.43 eV below HSE06's conduction-band bottom. That study's energy at a charge of 0 isn't plain r²SCAN's, whose self-interaction tends to spread a carrier. The trapped hole's energy is taken from its orbital, as calculated in the same structure without that carrier. Not all of that study's levels are settled.", "At a charge of −1, it has 4 O at 1.87 Å, where Mo had 4 O at 1.75 Å. At a charge of +1, it has 5 O at 1.81 to 2.18 Å, where Mo had 4 O at 1.75 Å, and lies 0.6 Å off the site, and one O atom has moved 1.0 Å off its site, and two O have formed a bond of 1.44 Å. At a charge of +2, with one unpaired electron and 87% of the atoms' spin on two O, it has 6 O at 1.79 to 2.16 Å, where Mo had 4 O at 1.75 Å, and lies 0.6 Å off the site, and one O atom has moved 1.3 Å off its site, and two O have formed a bond of 1.31 Å. At a charge of +3, it has 5 O at 1.81 to 2.14 Å, where Mo had 4 O at 1.75 Å (of which 1 O is now 2.25 Å away), and lies 0.5 Å off the site, and one O atom has moved 1.7 Å off its site, and two O have formed a bond of 1.38 Å.", "The defect's own relaxation in DD-RSH-CAM gained 2.91 eV at +3, 0.18 eV at +2, 0.05 eV at +1, 0.06 eV at 0 and 0.01 eV at −1. With self-interaction taken out, the study in r²SCAN traps a hole 1.45 eV from the valence-band top, at a charge of 0. Methods can differ by half an eV or more on such a carrier, even on one structure.", "The following capture's numbers are only for information, and aren't settled, since one of its two states isn't counted as stable. At a charge of 0 the defect can capture an electron from the conduction-band bottom, which frees 4.34 eV. The atoms then move, by 2.9 amu^½ Å in mass-weighted distance, and give 1.56 eV to phonons, so the emission peaks at 2.78 eV. Of that relaxation, 0.44 eV is the correction for the cell's size, mostly for the ions' polarisation beyond it. The motion and its forces are only those within the cell. By the forces that set off that motion, the phonons' mean energy is 58 meV, and so the Huang–Rhys factor is 27. That makes the band 0.71 eV wide at half its height in the cold, and 0.79 eV at 300 K. The two states' parabolas cross 1.2 eV up, which is the classical barrier to capture without light. Any error in DD-RSH-CAM's gap passes into these energies. This capture is at the level (0/−1), 2.47 eV above the valence-band top and 4.34 eV below the conduction-band bottom. That isn't among the levels above, since the state at a charge of 0 misses being stable by 0.07 eV where it comes nearest. In that state, with one unpaired electron and 75% of the atoms' spin on one O, it has 4 O at 1.82 to 2.05 Å, where Mo had 4 O at 1.75 Å.", "The remaining notes are on the crystal's structure and ground state.", "Learned potentials relaxed some other structures of this formula and put them higher, and DFT didn't calculate them, so one may still be lower."]}, "run_times": {"this_property": ["Our DFT code, r²SCAN DFPT permittivity and Born charges with their ground state (12 atoms, 75 k-points, further k-points of its own for the field's response): 8 s on 16 vCPUs (AMD EPYC).", "Our DFT code, RPA@r²SCAN dielectric matrix at one q-point with its ground state (12 atoms, 9 k-points, 648 empty bands, 150 eV screening cutoff): 10 s on 16 vCPUs (AMD EPYC).", "Our DFT code, DD-RSH-CAM single point (12 atoms, 32 k-points): 19 s on 16 vCPUs (AMD EPYC).", "Our DFT code, DD-RSH-CAM's screened stand-in single point with band energies (12 atoms, 32 k-points, bands at 2 k-points): 29 s on 16 vCPUs (AMD EPYC).", "Our DFT code, r²SCAN single point (12 atoms, 75 k-points): 8 s on 4 vCPUs (AMD EPYC).", "Our DFT code, HSE06 single point with band energies (12 atoms, 32 k-points, bands at 2 k-points): 21 s on 16 vCPUs (AMD EPYC).", "Our DFT code, r²SCAN single point with band energies (12 atoms, 128 k-points, bands at 4 k-points): 6 s on 4 vCPUs (AMD EPYC).", "Our DFT code, r²SCAN DFPT Γ-point phonons, permittivity and Born charges with their ground state (12 atoms, 75 k-points, further k-points of its own for the field's response): 16 s on 16 vCPUs (AMD EPYC).", "pydefect, finite-size charge corrections, 37 runs: 2 to 4 s each on 4 vCPUs, summing to 86 s.", "Its runs, timed or not, include those on the perfect crystal, and the semilocal search for the defect's structures."]}}